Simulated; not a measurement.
{"formula": "Ni3Cu", "space_group": "I4/mmm", "property": "magnetic ground state among collinear orders", "method": {"name": "r²SCAN", "program": "dft", "known_error": "On metals of V to Ni other than oxides and halides in our tests, it told rightly whether a magnet has a net moment or is an antiferromagnet in 82 of 96, made strong magnets' net moments 14% too large on average, and gave moments to 13 of 22 that have no magnetic order. Its competing phases and elements may have used one too. Put on one zero, their energies agreed within 0.13 meV per atom in nine of ten, but about one magnetic run in fifty ended in another state."}, "notes": ["The moments are spins alone, and a site's is that within a sphere whose radius is about 0.4 of its atom's shortest bond.", "A label such as Ni1 counts that element's sites, in the structure's order.", "Moments that are too large can reverse the polarisation's sign, as they do in iron.", "In our tests r²SCAN made most magnetic metals' net moments too large, a few by over half. A weak moment can be several times too large, and even a large one may not be real."], "caution": "Some of these results are doubtful; see the notes after them.", "structure": {"cell": {"a": 3.499, "c": 13.986}, "sites": [["Ni", "4c", 0, 0.5, 0], ["Ni", "4d", 0, 0.5, 0.25], ["Ni", "4e", 0, 0, 0.1255], ["Cu", "4e", 0, 0, 0.3751]], "relaxed_in": "r²SCAN", "starting_structure": "a calculated one from the Alexandria database"}, "values": {"magnetic_order": "ferromagnetic", "kind_of_order_is_decided_in_this_method": true, "net_moment_μB_per_formula_unit": 1.77, "magnetisation_T": 0.48, "site_moments_μB": {"Ni1": 0.64, "Ni2": 0.64, "Ni3": 0.64}, "spin_polarisation_at_fermi_level_percent": -69, "list_of_orders": [{"order": "parallel spins", "energy_meV_per_magnetic_atom": 0}, {"order": "spins opposed in 1/5 of the Ni3–Ni3 pairs at 3.50 Å (0.6 μB on only 1/3 of the Ni)", "energy_meV_per_magnetic_atom": 49}, {"order": "spins opposed in half of the Ni2–Ni3 pairs at 2.47 Å, half of the Ni1–Ni1 pairs at 2.47 Å, all of the Ni1–Ni2 pairs at 3.50 Å and all of the Ni3–Ni3 pairs at 3.50 Å (0.3 μB on Ni)", "energy_meV_per_magnetic_atom": 54}]}, "ground_state": {"method": "r²SCAN", "program": "dft", "energy_above_hull_meV_per_atom": 50}, "notes_on_the_results": {"notes": ["By their coarse meshes of k-points, the list's energies can be several meV off.", "The polarisation is averaged over about 0.1 eV, and is negative since it favours the minority spin.", "Another structure of this formula, one from Alexandria in space group R-3m, lies 24 meV per atom below the crystal.", "This is the lowest state found from 16 collinear starts. The list's distances and energies, per Ni, are from rougher runs with fewer k-points, on the structure relaxed from parallel spins. With the two compared states relaxed and with the full k-points, the best other state lies 55 meV per Ni higher. The list leaves out further states, from +55 up."]}}